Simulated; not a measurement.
{"formula": "BeSiAsP", "space_group": "I2_12_12_1", "property": "surface energy and band edges", "of": {"face": "(0 1 1)", "terminations": ["As, with Be at 0.56 Å beneath it as cut", "Be, with P at 0.56 Å beneath it as cut"]}, "method": {"name": "r²SCAN on a slab, with HSE06 for the band edges that are marked so", "program": "dft", "known_error": "We haven't tested such a face's values against measurement."}, "notes": ["The surface stress is rough: in our test on one face of a metal, it went from 0.8 to 1.9 N/m with the mesh and the thickness.", "The cut breaks 6.6 Be–P (2.19 Å), 3.3 Be–As (2.24 Å) and 3.3 Si–As (2.34 Å) bonds per nm², for the two new faces together.", "The slab's two sides differ, so its energy and stress are their means, and any pair of numbers is in the order of the terminations.", "The slab is bare and stoichiometric. A learned potential (PET-OMat) chose its cut and starting positions, from which r²SCAN relaxed it, with its middle held. A reconstruction may have been missed.", "The remaining notes are on the crystal's structure and ground state.", "The gap in r²SCAN is typically 20 to 30% too narrow, by our tests."], "caution": "Some of these results are doubtful; see the notes after them.", "structure": {"cell": {"a": 5.221, "b": 5.233, "c": 10.416}, "sites": [["Be", "4c", 0, 0.25, 0.119], ["Si", "4c", 0, 0.25, 0.6213], ["As", "4a", 0.7692, 0, 0.25], ["P", "4b", 0.25, 0.0107, 0]], "relaxed_in": "r²SCAN", "starting_structure": "a calculated one from the Open Quantum Materials Database", "slab": {"atoms": 40, "thickness_A": 23.4, "surface_cell": {"a": 5.22, "b": 6.39, "gamma": 65.9}}}, "values": {"mean_surface_energy_J_per_m2": 1.42, "ionisation_energy_eV": null, "electron_affinity_eV": null, "mean_tensile_surface_stress_averaged_over_directions_N_per_m": 2.5, "outer_atoms_move_out_from_slab_middle_A": [{"As": -0.02}, {"Be": -0.68}]}, "ground_state": {"method": "r²SCAN", "program": "dft", "energy_above_hull_meV_per_atom": 8, "magnetic_order": "none"}, "notes_on_the_results": {"notes": ["Once relaxed, the slab seems to have an electric field inside, which tilts its levels from one face to the other. So its levels are unreliable, and aren't given as values.", "The slab has no gap, because its faces have states of their own or charge passes between them. Moments or a larger reconstruction could open a gap and lower the energy.", "Another cut of this face gives 1.25 J/m², as the mean of its two sides.", "Another cut of this face gives 1.27 J/m²."]}, "run_times": {"this_property": ["The learned potential PET-OMat, first guess at the structure, which DFT may not use (8 atoms): 10 s on 4 vCPUs (Intel Xeon).", "The learned potential PET-OMat, screening and relaxations of candidate slabs, 3 runs (at most 128 atoms): from 44 s (1 face) to 3.3 min (14 faces) on 16 vCPUs (AMD EPYC), summing to 5.1 min.", "r²SCAN single point, 27 runs: from 8 s (24 atoms, 16 k-points, cell with vacuum) to 2.6 min (80 atoms, 54 k-points, cell with vacuum) on 16 vCPUs (AMD EPYC), summing to 19 min.", "r²SCAN single point, 8 runs: from 8 s (8 atoms, 96 k-points) to 30 s (16 atoms, 144 k-points) on 4 vCPUs (AMD EPYC), summing to 2.1 min.", "r²SCAN relaxation in a fixed cell, 11 runs (cell with vacuum): from 16 s (24 atoms, 9 k-points, 6 steps) to 94 s (40 atoms, 42 k-points, 7 steps) on 16 vCPUs (AMD EPYC), summing to 7.2 min.", "r²SCAN single point with band energies, 4 runs (cell with vacuum): from 51 s (40 atoms, 25 k-points, bands at 20 k-points) to 92 s (80 atoms, 18 k-points, bands at 18 k-points) on 16 vCPUs (AMD EPYC), summing to 5.2 min.", "r²SCAN single point with band energies, 2 runs (8 atoms, bands at 1 k-point): 6 s (48 k-points) and 8 s (5×5×5 k-mesh) on 4 vCPUs (AMD EPYC).", "HSE06 single point with band energies, 2 runs (8 atoms, 5×5×5 k-mesh): 11 s (bands at 1 k-point) and 13 s (bands at 2 k-points) on 16 vCPUs (AMD EPYC).", "HSE06 single point, 5 runs (cell with vacuum): from 27 s (24 atoms, 9 k-points) to 2.2 min (48 atoms, 8 k-points) on 16 vCPUs (AMD EPYC), summing to 6.5 min.", "Together these used 12 vCPU-hours.", "These runs were for 6 cuts of its faces together."]}}